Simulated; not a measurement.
{"formula": "BeSe", "space_group": "F-43m", "property": "an insulator's quasiparticle gap, with spin–orbit coupling", "method": {"name": "G₀W₀ with spin–orbit coupling, starting from the crystal as relaxed in r²SCAN", "program": "dft", "run_in": "G₀W₀ with spin–orbit coupling", "as_run": ["G₀W₀ from r²SCAN, by the DFT code, on the structure that r²SCAN relaxed in the DFT code, with the screening's full dependence on frequency and without phonons. Each band edge is then moved as spin–orbit coupling moves it in r²SCAN."], "by_quantity": ["band gap, least direct gap: G₀W₀ from r²SCAN, plus r²SCAN's shift by spin–orbit coupling"], "in_general": "One step of many-body perturbation theory corrects the band edges, usually r²SCAN's. With elements beyond Ni, each then moves as spin–orbit coupling moves it in r²SCAN. Excitons and phonons are left out. On 23 heavy-atom crystals it missed measured gaps by 0.2 eV on average and 0.9 at worst, mostly too wide. Beyond those, CsF's was 0.8 too narrow. Copper's filled d levels make gaps about 1 eV too narrow, probably partly because our basis is incomplete. The DFT code calculates the quasiparticle levels, and r²SCAN's with and without the coupling. Our own scripts extrapolate the first in plane waves and k-points, interpolate them onto the crystal's denser bands, and add the coupling's effect.", "caveats": ["No parameter was fitted to measurement, but r²SCAN is G₀W₀'s usual start here because it came nearest to measured gaps in tests, which may have included this crystal."]}, "notes": ["G₀W₀ from r²SCAN, by the DFT code, on the structure that r²SCAN relaxed in the DFT code, with the screening's full dependence on frequency and without phonons. Each band edge is then moved as spin–orbit coupling moves it in r²SCAN."], "values": {"band_gap_by_G₀W₀_plus_r²SCAN's_shift_by_spin–orbit_coupling_in_eV": 4.14, "least_direct_gap_by_G₀W₀_plus_r²SCAN's_shift_by_spin–orbit_coupling_in_eV": 5.92, "excess_of_the_least_direct_gap_over_the_band_gap_by_G₀W₀_plus_r²SCAN's_shift_by_spin–orbit_coupling_in_eV": 1.78}, "structure": {"cell": {"a": 5.163}, "sites": [["Be", "4a", 0, 0, 0], ["Se", "4c", 0.25, 0.25, 0.25]], "relaxed_in": "r²SCAN", "starting_structure": "a calculated one from the Materials Project"}, "notes_on_the_results": {"notes": ["Band gap in G₀W₀, with spin–orbit coupling: 4.14 eV, indirect, from Γ to X. The least direct gap is 5.92 eV, at Γ. Without the coupling the band gap is 4.28 eV. The steps and the error that follow are of that gap.", "In r²SCAN, G₀W₀'s two edge states lie 3.13 eV apart. With bare exact exchange in place of r²SCAN's exchange and correlation they would lie 9.1 eV apart, so screening takes back 4.9 eV. The quasiparticles' weights Z are 0.81 at the top and 0.83 at the bottom.", "Convergence: 128 k-points, with the screening and the empty bands cut off at 100 eV, give an unconverged 3.89 eV. Extrapolating the mesh, from 64 and 128 points, changes that by +0.07 eV. Extrapolating the basis, by runs with harder PAW files and cutoffs of up to 600 eV on a coarser mesh, changes it by +0.32 eV. The numerical error is about ±0.08 eV, mostly from the k-mesh."], "on_the_method": {"caveats": ["The numerical error is about ±0.08 eV, mostly from the k-mesh."], "uncertainty_of_the_calculation": {"band gap": "0.08 eV"}}}, "run_times": {"this_calculation": ["G₀W₀@r²SCAN quasiparticle energies with their ground state, 6 runs (2 atoms): from 2 s (16 k-points, 87 bands, 100 eV screening cutoff) to 84 s (16 k-points, 1,158 bands, 600 eV screening cutoff) on 4 vCPUs, summing to 3.2 min.", "r²SCAN single point with band energies (2 atoms, 7×7×7 k-mesh, bands at 9 k-points): 1 s on 4 vCPUs (AMD EPYC).", "r²SCAN+SOC single point with band energies (2 atoms, 7×7×7 k-mesh, with a search for the band edges over many further k-points): 14 s on 4 vCPUs (Intel Xeon).", "Together these used 14 vCPU-minutes."]}}